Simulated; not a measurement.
{"formula": "HfSn2", "space_group": "P6_222", "property": "surface energy and work function", "of": {"face": "(0 0 0 1)", "termination": "HfSn2, with HfSn2 at 2.55 Å beneath it as cut"}, "method": {"name": "r²SCAN on a slab", "program": "dft", "known_error": "In our r²SCAN tests, work functions were 0.2 eV too low on average and up to 0.7 (37 faces of 16 crystals), and five elements' mean surface energies within 21% of measurement; compounds' are untested."}, "notes": ["The surface stress is rough: in our test on one face of a metal, it went from 0.8 to 1.9 N/m with the mesh and the thickness.", "The cut breaks 15.2 Hf–Sn (3.00 Å), 7.6 Hf–Hf (3.75 Å) and 7.6 Sn–Sn (3.00 Å) bonds per nm², for the two new faces together.", "The slab is bare and stoichiometric. A learned potential (PET-OMat) chose its cut and starting positions, from which r²SCAN relaxed it. A reconstruction may have been missed, and no other thickness was tried.", "The values leave out spin–orbit coupling."], "structure": {"cell": {"a": 5.505, "c": 7.637}, "sites": [["Hf", "3c", 0.5, 0, 0], ["Sn", "6i", 0.1673, 0.3346, 0]], "relaxed_in": "r²SCAN", "starting_structure": "a calculated one from the Materials Project", "slab": {"atoms": 18, "thickness_A": 15.3, "surface_cell": {"a": 5.5, "b": 5.5, "gamma": 120.0}}}, "values": {"surface_energy_J_per_m2": 1.3, "work_function_eV": 4.01, "tensile_surface_stress_averaged_over_directions_N_per_m": 1.9, "outer_atoms_move_out_from_slab_middle_A": {"Hf": -0.14, "Sn": 0.14}}, "ground_state": {"method": "r²SCAN", "program": "dft", "energy_above_hull_meV_per_atom": 0, "magnetic_order": "none"}, "run_times": {"this_property": ["The learned potential PET-OMat, first guess at the structure, which DFT may not use (9 atoms): 8 s on 4 vCPUs (AMD EPYC).", "The learned potential PET-OMat, screening and relaxations of candidate slabs, 3 runs (at most 112 atoms): from 41 s (1 face) to 3.7 min (14 faces) on 16 vCPUs (AMD EPYC), summing to 5.2 min.", "r²SCAN relaxation in a fixed cell, 4 runs (cell with vacuum): from 34 s (18 atoms, 49 k-points, 5 steps) to 2.0 min (54 atoms, 21 k-points, 6 steps) on 16 vCPUs (AMD EPYC), summing to 5.0 min.", "r²SCAN single point, 6 runs: from 26 s (18 atoms, 100 k-points, cell with vacuum) to 2.0 min (54 atoms, 40 k-points, cell with vacuum) on 16 vCPUs (AMD EPYC), summing to 7.0 min.", "r²SCAN single point, 2 runs (9 atoms): 28 s (900 k-points) and 2.1 min (1,120 k-points) on 4 vCPUs (AMD EPYC).", "Together these used 4.8 vCPU-hours.", "These runs were for 4 cuts of its faces together."]}}